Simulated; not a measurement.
{"fragment": "CH2C", "formula": "C2H2", "face": "Al₃Ta(110)", "about": "Part of a network of reactions for the thermal atomic layer deposition of Al3Ta on itself. The slab was cut from the crystal at rev-vdW-DF2's lattice (a = 3.846, c = 8.550 Å), and is 8.1 Å thick, with its lowest 57% of atoms held and Al outermost. In rev-vdW-DF2 it had the lowest surface energy of 23 endings of 9 low-index faces that aren't polar, each in its smallest cell, at chemical potentials midway between those of the film's equilibria with its two neighbouring solids. In rev-vdW-DF2's tests of this slab with Cl, CO and an adatom, a finer k-mesh than the energies' moved an energy of adsorption by up to 0.01 eV (0.7%), a wider cell (where the site was the same) by 0.01 eV (0.6%), and more held layers by 0.04 eV (2.3%), where the percentages are of those energies' mean size.", "method": "Plane-wave PAW DFT. rev-vdW-DF2 made the structures and vibrations, from starts that learned potentials proposed, and r²SCAN+rVV10, optB88-vdW and RPBE are single points on those structures. optB88-vdW is close kin to rev-vdW-DF2, so their agreement shows little, and RPBE has no dispersion, so it binds large fragments too weakly. A star marks what is adsorbed. Each fragment is alone in its cell on a clean face, where a film that grows is crowded and rough. Energies are electronic, with no zero-point energy unless they say so. The slab is Al66Ta18, with its lowest 48 atoms held, in a cell of 1.40 nm² by 25 Å, with a dipole correction. Its k-mesh is 2×2 shifted for structures and 3×3 for energies, which are extrapolated from a Gaussian smearing of 0.2 eV. Each energy had a search for lower electronic states. rev-vdW-DF2's also tested for a magnet, and the other methods have spin only where it found one. Free molecules and solids were relaxed in rev-vdW-DF2 too, in cells and meshes of their own, and each method has one cutoff for them and the slab. Atoms count as bonded within 1.22 times the sum of their covalent radii plus 0.1 Å, and hollows of different stacking aren't told apart. Wavenumbers are with the slab held still, so by the reduced mass the stretch of a bond to one of its atoms is too low, by up to about half where that atom is much the lighter.", "search": "The learned potential PET-MAD relaxed 40 starts, which were made by docking it at random sites. It then tried 16 changes to the lowest. Another learned potential relaxed 96 more starts. DFT relaxed 3 of the proposed structures.", "known_errors": ["Against 9 binding energies of H, O and small molecules on Ru, Rh and Ir, derived from measurements, the mean absolute error was 0.33 eV (29% of the mean size) in rev-vdW-DF2, 0.49 (43%) in r²SCAN+rVV10, 0.33 (29%) in optB88-vdW and 0.29 (25%) in RPBE. In rev-vdW-DF2, all of them were too strong. RPBE's error is mostly that of NH₃ and two alkanes, which it binds too weakly or not at all. In rev-vdW-DF2, 7 differences between them of over 0.2 eV (0.61 on average) were 25% off, and 100% had the right sign. So rev-vdW-DF2 missed our pass mark (0.2 eV and 25%, with differences under 50% off and 85% right in sign). Trends between faces are barely tested. No measured case had a halogen, a precursor or a large ligand, or was on Mo or a compound.", "A random 75 early fragments were searched again, about three times as hard and from another seed. In rev-vdW-DF2 that found a state over 0.1 eV lower (3% of a mean formation energy) in 6 of them, by at most 0.8 eV. The larger ones among them had had about 50 to 65 starts on PET-MAD, where later ones have 112."], "formation_energy_eV": {"reaction": "2 CH4(g) → CH2C* + 3 H2(g)", "rev-vdW-DF2": 2.52, "r²SCAN+rVV10": 2.84, "optB88-vdW": 2.46, "RPBE": 3.22, "range": "0.76 eV, 28% of their mean size (0.38 eV without RPBE)", "signs": "agree"}, "in_rev-vdW-DF2": {"bonded": "C to 2 Al and 1 Ta; C to 1 Ta", "bonds_to_the_slab_Å": {"C1–Al(s)": [1.94, 1.94], "C1–Ta(s)": [2.41], "C2–Ta(s)": [2.64]}, "own_bonds_Å": {"C1–C2": 1.4, "C2–H3": 1.1, "C2–H4": 1.1}, "bader_charge_e": -1.79, "bader_charges_e": {"C1": -1.57, "C2": -0.2, "H3": -0.01, "H4": -0.01}, "work_function_eV": {"clean": 4.01, "with_it": 3.99}, "d_band_centre_of_the_bonded_atoms_when_clean_eV": 0.47, "largest_move_of_a_slab_atom_Å": 0.21, "wavenumbers_cm-1": "184 195 372 403 552 691 875 1039 1272 1427 2910 2957", "poses_and_their_eV_above_it_on_the_structures_mesh": [["C to 2 Al and 1 Ta; C to 1 Ta", 0.0], ["C to 2 Al and 1 Ta; C to 1 Al", 0.03], ["C to 3 Al and 1 Ta; C to 1 Al", 0.25]], "structure_Å": "C1 0.00 0.00 0.88; C2 0.00 -1.26 1.48; H3 0.91 -1.69 1.93; H4 -0.92 -1.68 1.92; Ta(s) 0.00 -1.29 -1.16; Al(s) -1.51 0.93 0.10; Al(s) 1.51 0.94 0.11"}, "run_times": ["a search for a fragment's poses with the learned potential PET-MAD (88 atoms): 168 s on 16 vCPUs (AMD EPYC).", "relaxations with a learned potential, and not DFT (88 atoms): 13 s on one shared H100.", "rev-vdW-DF2 relaxation of a slab, 4 runs (84 to 88 atoms): 35 to 434 s each on 16 vCPUs (AMD EPYC, Intel Xeon).", "rev-vdW-DF2 single point on a slab, with a search for lower electronic states, 4 runs (84 to 88 atoms): 18 to 325 s each on 16 vCPUs (AMD EPYC, Intel Xeon).", "r²SCAN+rVV10 single point on a slab, with a search for lower electronic states, 2 runs (84 to 88 atoms): 126 to 195 s each on 16 vCPUs (AMD EPYC, Intel Xeon).", "optB88-vdW single point on a slab, with a search for lower electronic states, 2 runs (84 to 88 atoms): 29 to 133 s each on 16 vCPUs (AMD EPYC, Intel Xeon).", "RPBE single point on a slab, with a search for lower electronic states, 2 runs (84 to 88 atoms): 28 to 35 s each on 16 vCPUs (AMD EPYC).", "rev-vdW-DF2 force constants of an adsorbate by finite differences in the DFT code (88 atoms): 339 s on 16 vCPUs (AMD EPYC)."]}